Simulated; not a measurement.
{"title": "On α-cristobalite SiO₂(101) with 4.9 F per nm², AlCl(CH₃)₂ hands one Cl to one Si atom, and leaves with one of the surface's halogen atoms", "sort": "barrier of a ligand exchange", "process": "A model of a step in thermal atomic layer etching. Materials and reagents are varied systematically, so this pair needn't be a known or workable etch.", "equation": "F* + AlCl(CH₃)₂ → Cl* + AlF(CH₃)₂", "notation": "A star marks what is bound to the surface. Each gas is the one written molecule, though some would condense or form dimers, as those of Al and Ga do strongly.", "surface": "α-cristobalite SiO₂(101) with 4.9 F per nm². The reacting atom is one of the top Si atoms, chosen for its bonds to F. It starts with 3 O and 1 F as neighbours, of which 1 F is terminal. Only paths that hand the ligand to that atom were searched.", "series": [{"series": "On fluorides and fluorinated surfaces, AlCl(CH₃)₂ hands one Cl to a metal atom, and leaves with one of the surface's halogen atoms", "what_changes": "the surface", "here": "α-cristobalite SiO₂(101) with 4.9 F per nm²"}, {"series": "On α-cristobalite SiO₂(101) with 4.9 F per nm², a reagent hands one Cl to one Si atom, and leaves with one of the surface's halogen atoms", "what_changes": "the reagent", "here": "AlCl(CH₃)₂"}, {"series": "On α-cristobalite SiO₂(101) with 4.9 F per nm², a compound of Al hands one Cl to one Si atom, and leaves with one of the surface's halogen atoms", "what_changes": "the ligands that stay", "here": "AlCl(CH₃)₂"}, {"series": "On α-cristobalite SiO₂(101) with 4.9 F per nm², Al(CH₃)₂L hands one L to one Si atom, and leaves with one of the surface's halogen atoms", "what_changes": "the ligand L", "here": "Cl"}], "method": {"slab": "The slab was cut from the bulk crystal, with two sheets of tetrahedra. Its lowest layers are held at the bulk's places, and their cut bonds are capped with H. Its top was annealed with the learned potential PET-MAD-S 1.6, and r²SCAN+rVV10 then chose among several forms. For this record DFT relaxed all but the 40 held atoms of the slab's 104 (Si₃₂H₈O₅₆F₈), in a periodic cell of 12.86 by 12.86 Å at 99° (1.63 nm²) that is 27.5 Å high.", "dft": "Plane-wave PAW DFT, with a cutoff of 570 eV (around which the plane waves fade out), the Γ point alone, Gaussian smearing of 0.02 eV and a dipole correction. Each gas is one molecule in a box, at the same cutoff. Structures were converged on r²SCAN+rVV10's own forces, to 0.03 eV/Å unless a doubt says otherwise, by our optimiser, in which a learned potential only chooses the next point. Each energy is then a single point with a search for lower electronic states, magnetic ones included. The values in HSE06-D3(BJ), rev-vdW-DF2, RPBE and ωB97M-V are such single points on r²SCAN+rVV10's structures, and not those methods' own minima or saddles. RPBE has no dispersion term, so can put a state that dispersion binds, as it does a large adsorbed molecule, far too high.", "search": "Paths were searched with the potential PET-MAD (PET-MAD-S 1.6, learned from r²SCAN without spin), with D3(BJ) added. From 1 choice of reacting atoms it relaxed 303 poses with the bonds half made, tried to climb from 47 of them to saddles, and drove the bonds from 20 other starts, and found 35 paths, repeats included. 5 of the lowest paths were then tried in DFT. The record gives one that runs downhill from the gas if there is one, and otherwise the lowest, preferring those without side reactions. Each saddle has a negative curvature in DFT, and was followed down on both sides. A lower path, or another reaction altogether, may exist. Any barrier between the gas and the path's start wasn't searched for in DFT. Where a path's products lie above its saddle, it was ranked mostly by their energy in the potential. The potential also searched for deeper bound states, from about 30 starts in which the ligand had already passed. In r²SCAN+rVV10, none had a rise to the products over 0.1 eV above the path's largest.", "zero_point_terms": "They are harmonic, from the vibrations of 15 atoms at and around the reacting bonds, with all the others held.", "warnings": "The optimiser's points go through the program's interface for dynamics, which can warn of a trajectory's energy whenever the search jumps to an unrelated structure. A real change of electronic state at a given structure shows against its single point, and is then listed as a doubt."}, "known_errors": ["This sort missed our check against the temperatures at which chlorosilanes begin to exchange Cl for F on fluoride powders, which tests only an order. Over 14 cases, the path's highest point over the free reagent in r²SCAN+rVV10 put 16 of 22 like pairs (73%) in the measured order, where the mark was 75% and chance gives 50%. No other reagent or sort of surface was tested. Si(CH₃)₄, which doesn't react, lay above SiCl₄ on 5 of the 5 fluorides that have both values, where the mark was 5 of 6. No single step's measured barrier was found.", "A search with twice the effort and another seed led DFT to a highest saddle or a product over 0.1 eV lower in 8 of 28 repeated cases (by up to 1.19 eV), and to another sort of outcome in 3. On bare oxides alone, it found a lower one in 4 of 7. A finer k-mesh changed 14 cases' energies by 0.003 eV on average (0.4% of their mean size), and by at most 0.01.", "Molecules and crystals passed our check of the changes between like cases, against measured or tabulated enthalpies, which include the vibrations that these energies lack. r²SCAN+rVV10's mean errors, with their shares of the enthalpies' mean size, were 0.17 eV (5%) for 19 sublimations of halides, 0.10 eV (9%) for 13 gaseous dimers and adducts, 0.31 eV (33%) for 9 gas reactions that each exchange two to four F for Cl (half of it from InF₃ alone) and 0.33 eV (35%) for 4 reactions that form gaseous acetylacetonates. In the first two groups its values mostly lie above the enthalpies. On r²SCAN+rVV10's structures the four shares were 4, 8, 50 and 52% in HSE06-D3(BJ); 11, 10, 39 and 46% in rev-vdW-DF2; 43, 42, 41 and 53% in RPBE; 4, 5, 35 and 24% in ωB97M-V.", "Energies are electronic ones, extrapolated to no smearing, with no zero-point, thermal or entropy terms and no spin–orbit coupling. They hold for this slab and coverage, and the slab's size wasn't varied for this case."], "doubts": ["Some of these results are doubtful; see the notes after them."], "reacting_bonds": {"site_and_mechanism": "Al goes to a terminal F of the same Si atom", "bonds_to_form": ["Cl106–Si82", "Al105–F102"], "bonds_to_break": ["Al105–Cl106"], "bonds_free_to_break_or_stay": ["F102–Si82"]}, "outcome": "One saddle was found on the path. The step's largest rise is from the path's start to the products apart.", "values": [{"quantity": "barrier, for a part of the step", "definition": "The energy of the saddle less that of the path's start.", "eV": {"r²SCAN+rVV10": 0.74, "HSE06-D3(BJ)": 0.76, "rev-vdW-DF2": 0.7, "RPBE": 0.9, "ωB97M-V": 0.76}, "agreement": "The slab's 4 methods with dispersion span 0.06 eV, or 8% of r²SCAN+rVV10's value.", "zero_point_term_to_add_eV": {"r²SCAN+rVV10": 0.0}}, {"quantity": "saddle's energy from the gas, for a part of the step", "definition": "The energy of the saddle less that of the reactants apart. It's negative where the saddle lies below the gas's level.", "eV": {"r²SCAN+rVV10": 0.14, "HSE06-D3(BJ)": 0.16, "rev-vdW-DF2": 0.25, "RPBE": 1.03, "ωB97M-V": 0.17}, "agreement": "The slab's 4 methods with dispersion agree on the sign, and span 0.11 eV, or 79% of r²SCAN+rVV10's value. RPBE, without dispersion, has the same sign as r²SCAN+rVV10.", "zero_point_term_to_add_eV": {"r²SCAN+rVV10": 0.03}}, {"quantity": "reverse barrier, for a part of the step", "definition": "The energy of the saddle less that of the path's end.", "eV": {"r²SCAN+rVV10": 0.18, "HSE06-D3(BJ)": 0.15, "rev-vdW-DF2": 0.13, "RPBE": -0.01, "ωB97M-V": 0.21}, "agreement": "The slab's 4 methods with dispersion span 0.08 eV, or 44% of r²SCAN+rVV10's value.", "zero_point_term_to_add_eV": {"r²SCAN+rVV10": -0.02}}, {"quantity": "largest rise", "definition": "Each method's own largest rise from one state to a later one, between the reactants and the products, among the states that it calculated. In r²SCAN+rVV10 it's from the path's start to the products apart.", "eV": {"r²SCAN+rVV10": 0.91, "HSE06-D3(BJ)": 0.87, "rev-vdW-DF2": 0.7, "RPBE": 1.04, "ωB97M-V": 0.89}, "agreement": "The slab's 4 methods with dispersion span 0.21 eV, or 23% of r²SCAN+rVV10's value.", "zero_point_term_to_add_eV": {"r²SCAN+rVV10": -0.05}}, {"quantity": "adsorption energy", "definition": "The energy of the path's start less that of the reactants apart. It's negative where the gas binds. That state is a chemically bound adduct, with Al105–F102 formed. Only places near the reacting sites were searched.", "eV": {"r²SCAN+rVV10": -0.59, "HSE06-D3(BJ)": -0.6, "rev-vdW-DF2": -0.46, "RPBE": 0.13, "ωB97M-V": -0.6}, "agreement": "The slab's 4 methods with dispersion agree on the sign, and span 0.14 eV, or 24% of r²SCAN+rVV10's value. RPBE, without dispersion, has the opposite sign to r²SCAN+rVV10.", "zero_point_term_to_add_eV": {"r²SCAN+rVV10": 0.03}}, {"quantity": "reaction energy", "definition": "The energy of the products apart less that of the reactants apart. It's negative where the step releases energy. The surface after was relaxed from this path's end, and may not be in its lowest form.", "eV": {"r²SCAN+rVV10": 0.32, "HSE06-D3(BJ)": 0.27, "rev-vdW-DF2": 0.24, "RPBE": 0.31, "ωB97M-V": 0.29}, "agreement": "The slab's 4 methods with dispersion agree on the sign, and span 0.08 eV, or 25% of r²SCAN+rVV10's value. RPBE, without dispersion, has the same sign as r²SCAN+rVV10.", "zero_point_term_to_add_eV": {"r²SCAN+rVV10": -0.02}}, {"quantity": "reaction energy before anything leaves", "definition": "The energy of the path's end less that of the reactants apart.", "eV": {"r²SCAN+rVV10": -0.03, "HSE06-D3(BJ)": 0.01, "rev-vdW-DF2": 0.11, "RPBE": 1.04, "ωB97M-V": -0.04}, "agreement": "The slab's 4 methods with dispersion disagree on the sign, and span 0.15 eV.", "zero_point_term_to_add_eV": {"r²SCAN+rVV10": 0.05}}, {"quantity": "desorption energy of what leaves", "definition": "The energy of the products apart less that of the path's end. It includes the surface's relaxation afterwards, and no barrier to it was searched for.", "eV": {"r²SCAN+rVV10": 0.35, "HSE06-D3(BJ)": 0.26, "rev-vdW-DF2": 0.12, "RPBE": -0.73, "ωB97M-V": 0.33}, "agreement": "The slab's 4 methods with dispersion agree on the sign, and span 0.23 eV, or 66% of r²SCAN+rVV10's value. RPBE, without dispersion, has the opposite sign to r²SCAN+rVV10.", "zero_point_term_to_add_eV": {"r²SCAN+rVV10": -0.07}}], "notes": ["Where two minima follow each other on the path, the saddle between them wasn't located. They can differ in conformation or in bonding.", "The bond Al105–F102 is already made at the path's start, so the reagent is chemically bound there, and any barrier to that bond's forming is unknown.", "No rate is given, since the barrier or the vibrations that were calculated don't support one."], "states": {"about": "All of these are r²SCAN+rVV10's, unless a key names another method. An atom's number is its place in the cell, and a bonded neighbour is any atom within about 1.3 times the sum of the covalent radii, which at a saddle can be a mere contact. Energies count from the surface before the step, with any arriving gas far away. An imaginary wavenumber is from DFT's curvature along a direction that the optimiser's model gave, so its size is a lower limit. A slab's gap and edges are those of the whole thin slab at its k-points, surface states and underside included, so they aren't the material's own. Where a molecule has no bound empty level, its LUMO is a state of its box. The dipole is the whole cell's, and is positive where its positive end is on top.", "in_order": [{"state": "the surface before the step", "is": "a minimum", "lengths_Å": {"F102–Si82": 1.57}, "bonded_neighbours_Å": {"Si82": "F102 1.57, O86 1.61, O80 1.61, O58 1.62", "F102": "Si82 1.57"}, "bader_charges_e": {"Si82": 3.37, "F102": -0.86}, "gap_eV": {"r²SCAN+rVV10": 7.07, "HSE06-D3(BJ)": 8.23}, "band_edges_from_the_vacuum_eV": {"r²SCAN+rVV10": {"highest_filled": -9.39, "lowest_empty": -2.32}, "HSE06-D3(BJ)": {"highest_filled": -10.29, "lowest_empty": -2.06}}, "dipole_e_Å": -1.07}, {"state": "the arriving gas", "is": "a molecule of AlC₂H₆Cl", "lengths_Å": {"Al105–Cl106": 2.11}, "bonded_neighbours_Å": {"Al105": "C111 1.94, C107 1.94, Cl106 2.11", "Cl106": "Al105 2.11"}, "bader_charges_e": {"Al105": 2.36, "Cl106": -0.85}, "homo_lumo_gap_eV": {"r²SCAN+rVV10": 5.82, "HSE06-D3(BJ)": 6.49}}, {"state": "the path's start", "is": "a minimum", "energy_eV": -0.59, "lengths_Å": {"Cl106–Si82": 3.87, "Al105–F102": 2.14, "Al105–Cl106": 2.16, "F102–Si82": 1.61}, "bonded_neighbours_Å": {"Si82": "O86 1.59, O80 1.60, O58 1.60, F102 1.61", "F102": "Si82 1.61, Al105 2.14", "Al105": "C111 1.94, C107 1.94, F102 2.14, Cl106 2.16", "Cl106": "Al105 2.16"}, "bader_charges_e": {"Si82": 3.37, "F102": -0.9, "Al105": 2.4, "Cl106": -0.84, "sum over the atoms from the gas": 0.04}, "gap_eV": {"r²SCAN+rVV10": 4.39, "HSE06-D3(BJ)": 5.28}, "dipole_e_Å": -1.14}, {"state": "the saddle", "is": "a saddle", "energy_eV": 0.14, "lengths_Å": {"Cl106–Si82": 2.44, "Al105–F102": 1.88, "Al105–Cl106": 2.28, "F102–Si82": 1.76}, "angles_deg": {"Al105–Cl106–Si82": 84, "F102–Si82–Cl106": 75, "Cl106–Al105–F102": 77, "Si82–F102–Al105": 120}, "imaginary_wavenumber_per_cm": 44, "bonded_neighbours_Å": {"Si82": "O58 1.61, O86 1.63, O80 1.64, F102 1.76, Cl106 2.44", "F102": "Si82 1.76, Al105 1.88", "Al105": "F102 1.88, C111 1.93, C107 1.93, Cl106 2.28", "Cl106": "Al105 2.28, Si82 2.44"}, "bader_charges_e": {"Si82": 3.32, "F102": -0.92, "Al105": 2.42, "Cl106": -0.78}, "gap_eV": {"r²SCAN+rVV10": 4.99, "HSE06-D3(BJ)": 5.87}, "dipole_e_Å": -0.72}, {"state": "intermediate 1", "is": "a minimum", "energy_eV": 0.05, "lengths_Å": {"Cl106–Si82": 2.16, "Al105–F102": 1.78, "Al105–Cl106": 2.47, "F102–Si82": 2.02}}, {"state": "the path's end", "is": "a minimum", "energy_eV": -0.03, "lengths_Å": {"Cl106–Si82": 2.04, "Al105–F102": 1.79, "Al105–Cl106": 3.36, "F102–Si82": 2.94}, "bonded_neighbours_Å": {"Si82": "O86 1.61, O80 1.61, O58 1.62, Cl106 2.04", "F102": "Al105 1.79, Si76 1.92", "Al105": "F102 1.79, F100 1.95, C107 1.93, C111 1.93", "Cl106": "Si82 2.04"}, "bader_charges_e": {"Si82": 3.3, "F102": -0.91, "Al105": 2.44, "Cl106": -0.77}, "gap_eV": {"r²SCAN+rVV10": 5.23, "HSE06-D3(BJ)": 6.13}, "dipole_e_Å": -0.67, "other_bonds_since_the_reactants": "Si76–F102 and F100–Al105 formed"}, {"state": "the surface after the step", "is": "a minimum", "lengths_Å": {"Cl106–Si82": 2.01}, "bonded_neighbours_Å": {"Si82": "O86 1.61, O80 1.61, O58 1.62, Cl106 2.01", "Cl106": "Si82 2.01"}, "bader_charges_e": {"Si82": 3.3, "Cl106": -0.77}, "gap_eV": {"r²SCAN+rVV10": 6.83, "HSE06-D3(BJ)": 7.82}, "band_edges_from_the_vacuum_eV": {"r²SCAN+rVV10": {"highest_filled": -9.06, "lowest_empty": -2.23}, "HSE06-D3(BJ)": {"highest_filled": -9.79, "lowest_empty": -1.97}}, "dipole_e_Å": -0.99}, {"state": "the leaving gas", "is": "a molecule of AlC₂H₆F", "lengths_Å": {"Al105–F102": 1.66}, "bonded_neighbours_Å": {"F102": "Al105 1.66", "Al105": "F102 1.66, C107 1.94, C111 1.94"}, "bader_charges_e": {"F102": -0.89, "Al105": 2.41}, "homo_lumo_gap_eV": {"r²SCAN+rVV10": 6.15, "HSE06-D3(BJ)": 6.7}}]}, "structures": {"about": "Positions in Å of the reacting groups and the atoms that hold them, with the vacuum along +z. The minima and saddles are r²SCAN+rVV10's. The slab is periodic in its plane, so two bonded atoms may be printed a cell apart.", "the path's start": "O58 3.66 1.53 11.72; Si76 -0.39 0.99 12.30; O80 2.12 3.51 12.42; Si82 3.50 2.75 12.74; O86 4.73 3.75 12.79; F100 -0.30 1.58 13.76; F102 3.39 2.13 14.22; Al105 4.56 2.26 16.01; Cl106 6.51 2.23 15.10; C107 3.92 4.03 16.48; H108 4.43 4.42 17.37; H109 4.11 4.76 15.68; H110 2.85 4.04 16.70; C111 3.99 0.56 16.75; H112 2.90 0.51 16.87; H113 4.29 -0.27 16.12; H114 4.43 0.39 17.74", "the saddle": "O58 3.72 1.44 11.85; Si76 -0.32 0.98 12.33; O80 2.42 3.70 12.26; Si82 3.52 2.66 12.89; O86 4.83 3.63 12.85; F100 -0.45 1.48 13.82; F102 2.21 1.95 13.83; Al105 2.44 1.62 15.67; Cl106 4.58 1.83 14.91; C107 1.91 3.27 16.53; H108 2.28 3.33 17.56; H109 2.27 4.16 16.01; H110 0.82 3.35 16.59; C111 1.89 -0.18 16.09; H112 1.27 -0.60 15.29; H113 2.73 -0.86 16.23; H114 1.29 -0.20 17.00", "the path's end": "O58 3.73 1.59 11.80; Si76 -0.35 0.98 12.42; O80 2.26 3.63 12.42; Si82 3.58 2.81 12.86; O86 4.86 3.78 12.83; F100 -1.10 1.15 13.95; F102 1.07 1.46 13.61; Al105 0.36 1.26 15.24; Cl106 3.56 2.16 14.79; C107 0.12 2.90 16.23; H108 0.22 2.72 17.31; H109 0.85 3.66 15.96; H110 -0.87 3.33 16.07; C111 0.64 -0.55 15.86; H112 0.37 -1.30 15.11; H113 1.69 -0.72 16.12; H114 0.06 -0.78 16.76"}, "notes_on_the_results": {"doubts": ["Al105–Cl106 parted between intermediate 1 and the path's end, where no saddle was located, so the saddles given are those of other parts of the step.", "At the path's end what is to leave is still bonded to an overfull atom (Si76–F102). No sound way on from there was found, so a higher saddle may follow."]}, "run_times": ["search for a molecule's low forms with the learned potential OrbMol-v2, 2 runs (10 atoms): 18 to 21 s each on 8 vCPUs (AMD EPYC).", "search for the step's paths with the learned potential PET-MAD and D3(BJ) (114 atoms): 3,656 s on 16 vCPUs (Intel Xeon).", "r²SCAN+rVV10 relaxation, with the learned potential PET-MAD choosing the steps, 7 runs (104 to 114 atoms): 38 to 189 s each on 16 vCPUs (AMD EPYC, Intel Xeon).", "r²SCAN+rVV10 single point, with a search for lower electronic states, 11 runs (104 to 114 atoms): 58 to 143 s each on 16 vCPUs (AMD EPYC, Intel Xeon).", "r²SCAN+rVV10 relaxation of a molecule in the DFT code, with the learned potential PET-MAD choosing the steps, 3 runs (10 atoms): 19 to 38 s each on 8 vCPUs (AMD EPYC, Intel Xeon).", "r²SCAN+rVV10 single point of a molecule in the DFT code, with a search for lower electronic states, 5 runs (10 atoms): 26 to 54 s each on 8 vCPUs (AMD EPYC, Intel Xeon).", "r²SCAN+rVV10 search for saddles and their ends in the DFT code, with the learned potential PET-MAD choosing the steps, 2 runs (114 atoms): 1,687 to 3,216 s each on 16 vCPUs (AMD EPYC).", "rev-vdW-DF2 single point of a molecule in the DFT code, with a search for lower electronic states, 4 runs (10 atoms): 18 to 37 s each on 8 vCPUs (AMD EPYC, Intel Xeon).", "RPBE single point of a molecule in the DFT code, with a search for lower electronic states, 4 runs (10 atoms): 11 to 21 s each on 8 vCPUs (AMD EPYC, Intel Xeon).", "HSE06-D3(BJ) single point of a molecule in the DFT code, with a search for lower electronic states, 4 runs (10 atoms): 29 to 41 s each on 8 vCPUs (AMD EPYC, Intel Xeon).", "ωB97M-V single point of a molecule in the DFT code, with a search for lower electronic states, 2 runs (10 atoms): 50 to 119 s each on 8 vCPUs (AMD EPYC, Intel Xeon).", "rev-vdW-DF2 single point, with a search for lower electronic states, 2 runs (104 atoms): 32 to 58 s each on 16 vCPUs (AMD EPYC).", "RPBE single point, with a search for lower electronic states, 2 runs (104 atoms): 24 to 37 s each on 16 vCPUs (AMD EPYC).", "HSE06-D3(BJ) single point, with a search for lower electronic states (104 atoms): 127 s on 16 vCPUs (AMD EPYC).", "ωB97M-V single point, with a search for lower electronic states (104 atoms): 360 s on 16 vCPUs (AMD EPYC).", "rev-vdW-DF2 single points on 4 structures in the DFT code, with a search for lower electronic states (114 atoms): 170 s on 16 vCPUs (AMD EPYC).", "RPBE single points on 4 structures in the DFT code, with a search for lower electronic states (114 atoms): 150 s on 16 vCPUs (Intel Xeon).", "HSE06-D3(BJ) single points on 4 structures in the DFT code, with a search for lower electronic states (114 atoms): 50 s on one H200.", "ωB97M-V single points on 4 structures in the DFT code, with a search for lower electronic states (114 atoms): 105 s on one H200.", "r²SCAN+rVV10 force constants by finite differences in the DFT code, 5 runs (104 to 114 atoms): 190 to 1,332 s each on 16 vCPUs (AMD EPYC, Intel Xeon).", "r²SCAN+rVV10 force constants by finite differences in the DFT code, 2 runs (10 atoms): 241 to 351 s each on 8 vCPUs (AMD EPYC).", "search for bound states with the learned potential PET-MAD and D3(BJ) (114 atoms): 194 s on 16 vCPUs (Intel Xeon).", "search for low forms with the learned potential PET-MAD and D3(BJ) (104 atoms): 664 s on 16 vCPUs (AMD EPYC).", "HSE06-D3(BJ) single point, with a search for lower electronic states (104 atoms): 18 s on one H200.", "ωB97M-V single point, with a search for lower electronic states (104 atoms): 30 s on one H200.", "r²SCAN+rVV10 relaxation of a molecule in the DFT code, with the learned potential OrbMol-v2 choosing the steps, 2 runs (10 atoms): 19 to 28 s each on 16 vCPUs (AMD EPYC).", "a run of the DFT code that needed more memory, 2 runs (10 atoms): 33 to 49 s each on 8 vCPUs (AMD EPYC).", "ωB97M-V single point of a molecule in the DFT code, with a search for lower electronic states, 2 runs (10 atoms): 17 to 19 s each on one H200."]}